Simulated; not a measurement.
{"formula": "CaIrPtAl2", "space_group": "P4/nmm", "property": "Mössbauer parameters", "of": {"nucleus": "193Ir"}, "method": {"name": "r²SCAN", "program": "dft", "known_error": "These runs use's own PAW data, which differ from the ground state's."}, "notes": ["Spin–orbit coupling is left out, which can move the gradients at and beside Ir and Pt. In our tests it moved some heavy elements' by next to nothing, and Bi's in Bi₂Se₃ by over half."], "structure": {"origin_choice": 2, "cell": {"a": 4.284, "c": 10.022}, "sites": [["Ca", "2c", 0.25, 0.25, 0.2316], ["Ir", "2a", 0.75, 0.25, 0], ["Pt", "2c", 0.25, 0.25, 0.6304], ["Al", "2b", 0.75, 0.25, 0.5], ["Al", "2c", 0.25, 0.25, 0.8808]], "relaxed_in": "r²SCAN", "starting_structure": "a calculated one from the Open Quantum Materials Database"}, "values": {"sites": {"Ir": {"isomer_shift_mm_per_s": 0.39, "quadrupole_splitting_mm_per_s": 4.74, "Vzz_1e21_V_per_m2": 30.8, "asymmetry": 0, "Vzz_axis": "along c"}}}, "ground_state": {"method": "r²SCAN", "program": "dft", "energy_above_hull_meV_per_atom": 35, "magnetic_order": "none"}, "notes_on_the_results": {"notes": ["The parameters are for atoms at rest. Velocities are for the γ ray of 73 keV. The splitting has the sign of eQVzz, for the ground level's tabulated quadrupole moment Q of +751 mb (Stone, IAEA, INDC(NDS)-0833, 2021).", "By Löwdin's projections in the DFT code, Ir's d orbitals hold 8.25 electrons, and dxy + dx²−y² − (dxz + dyz)/2 − dz² is −0.21, with z along the axis of Vzz. These counts move charge from anions to cations, so they compare only between sites with like neighbours, and to about 0.03 electron. A positive imbalance makes Vzz more positive, but uneven p orbitals, which aren't counted, often outweigh it.", "The isomer shift is against Ir metal, from the density at the nucleus by a straight line that is fitted to the measured shifts of 7 sites. So few sites make the known error itself unsure, and five of them are complex ions, which we calculated in salts of our own choice."]}, "run_times": {"this_property": ["r²SCAN single point with electric field gradients (10 atoms, 2,250 k-points): 3.1 min on 4 vCPUs (Intel Xeon).", "r²SCAN single point with electric field gradients on a coarser k-mesh as a check (10 atoms, 1,024 k-points): 25 s on 4 vCPUs (Intel Xeon).", "r²SCAN single point (10 atoms, 486 k-points): 18 s on 4 vCPUs (AMD EPYC).", "Together these used 15 vCPU-minutes."]}}